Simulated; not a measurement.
{"formula": "Fe6Al2B", "space_group": "Fm-3m", "property": "Bader charges", "method": {"name": "r²SCAN, with Bader's analysis of the density", "program": "our DFT code", "known_error": "In our tests on over 100 crystals, our DFT code's and VASP's mean charges of an element differed by 0.01 e in the median, and by about 0.3 e at most, in perchlorates, where our DFT code's match a calculation with all the electrons."}, "notes": ["A Bader charge is not an oxidation state: in a salt it's usually smaller, and in an alloy it also counts how the atoms share the space.", "Our own script averages the atoms' charges, and gives any maximum of the density on a bond between two like atoms of a non-metal or metalloid to those atoms.", "Electrons between the atoms, as in an electride, count as an atom's unless the density has a maximum there.", "The remaining notes are on the crystal's structure and ground state.", "r²SCAN puts the magnetic metals Cr, Fe and Co too low in energy beside many of their compounds, so one that has been made can seem unstable, most of all where that element is among its competing phases.", "r²SCAN can give a metal moments that are too large, or that the real one lacks, and can choose the wrong order."], "values": {"mean_charges_e": {"Fe": -0.26, "Al": 1.26, "B": -0.95}, "mean_basin_volumes_Å3": {"Fe": 13.2, "Al": 8.9, "B": 9.0}}, "structure": {"cell": {"a": 7.506}, "sites": [["Fe", "24e", 0.2645, 0, 0], ["Al", "8c", 0.25, 0.25, 0.25], ["B", "4a", 0, 0, 0]], "relaxed_in": "r²SCAN", "starting_structure": "a calculated one from the Alexandria database"}, "ground_state": {"method": "r²SCAN", "program": "our DFT code", "energy_above_hull_meV_per_atom": 151, "magnetic_order": "ferromagnetic"}, "run_times": {"this_property": ["Our DFT code, r²SCAN single point with Bader charges (9 atoms, 1,024 k-points, spin-polarised): 54 s on 4 vCPUs (AMD EPYC)."]}}